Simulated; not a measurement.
{"formula": "Cr3Se8", "space_group": "R-3", "property": "electric field gradients and quadrupole couplings", "method": {"name": "r²SCAN", "program": "dft", "known_error": "In our tests on 74 crystals, none a known magnet or with a U, 83 quadrupole couplings lay typically 10% from the measured ones, but small ones can be far off, and in four salts with nearly degenerate d orbitals Fe's Mössbauer splittings were mostly 1.6 to 3 times too large."}, "notes": ["The gradients are for atoms at rest. Vzz is the tensor's principal value of largest size. A coupling is the size of eQVzz/h, for the isotope's tabulated quadrupole moment Q (Stone, IAEA, INDC(NDS)-0833, 2021). A site's number counts its element's sites in the structure's order.", "The gradients are those of the magnetic state, whose order, uneven filling of the orbitals or slight distortion can give a site a gradient or an asymmetry that the structure's symmetry forbids. Where it makes a site's atoms differ, the largest is given. An NQR line leaves out the hyperfine field of that order, which would split it.", "The remaining notes are on the crystal's structure and ground state.", "r²SCAN can give a metal moments that are too large, or that the real one lacks, and can choose the wrong order."], "caution": "Some of these results are doubtful; see the notes after them.", "values": {"sites": {"Cr": {"Vzz_1e21_V_per_m2": -0.79, "asymmetry": 0.88, "Vzz_axis": "at 84° to its shortest bond (to Se)", "isotope": "53Cr", "quadrupole_coupling_size_MHz": 2.88, "highest_NQR_line_MHz": 1.61}, "Se1": {"Vzz_1e21_V_per_m2": 9.7, "asymmetry": 0.0}, "Se2": {"Vzz_1e21_V_per_m2": 44.9, "asymmetry": 0.4}}}, "structure": {"cell": {"a": 8.568, "c": 10.858}, "sites": [["Cr", "9d", 0.5, 0, 0.5], ["Se", "6c", 0, 0, 0.128], ["Se", "18f", 0.0142, 0.2605, 0.3683]], "relaxed_in": "r²SCAN", "starting_structure": "a calculated one from the Alexandria database"}, "ground_state": {"method": "r²SCAN", "program": "dft", "energy_above_hull_meV_per_atom": 31, "magnetic_order": "ferromagnetic"}, "notes_on_the_results": {"notes": ["By Löwdin's projections, Cr's d orbitals hold 4.76 electrons, and dxy + dx²−y² − (dxz + dyz)/2 − dz² is −0.03, with z along the axis of Vzz. These counts move charge from anions to cations, so they compare only between sites with like neighbours, and to about 0.03 electron. A positive imbalance makes Vzz more positive, but uneven p orbitals, which aren't counted, often outweigh it.", "At Se1 and Se2, a coarser mesh of k-points may change the gradient by up to a quarter, or by 0.04 × 10²¹ V/m² where it is small.", "Where the asymmetry is near 1, Vzz's sign and axis say little.", "The remaining notes are on the crystal's structure and ground state.", "The ground state's bands, in r²SCAN, touch or overlap only slightly, and that functional can close a real gap."]}, "run_times": {"this_property": ["r²SCAN single point with electric field gradients, 2 runs (11 atoms, spin-polarised): 36 s (432 k-points) and 68 s (864 k-points) on 16 vCPUs (AMD EPYC).", "r²SCAN single point (11 atoms, 432 k-points, spin-polarised): 43 s on 16 vCPUs (AMD EPYC).", "Together these used 39 vCPU-minutes."]}}